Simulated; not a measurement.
{"property": "capture of carriers at a defect's level", "host": "α-Al₂O₃", "formula": "Al2O3", "space_group": "R-3c", "defect": "Co on a site of Al", "symbol": "Co_Al", "level": "(-1/-2)", "series": ["Capture at the levels of Co_Al in α-Al₂O₃", "Capture at the (-1/-2) level of Co_Al in α-Al₂O₃, alone and with a neighbouring defect", "Capture at the (-1/-2) level of defects on a site of Al in α-Al₂O₃", "Capture at the (-1/-2) level of Co on a cation's site, in several hosts"], "method": "Every value is calculated by DFT, and not measured, in our plane-wave PAW DFT code. Each is under its method's name: the screened hybrid HSE06; DD-r²SCAN, which is r²SCAN with a share of 1/ε∞ = 0.322 of unscreened exact exchange; the middle-range hybrid HISS; or plain r²SCAN, whose gap is too narrow. The cell has 190 sites, on r²SCAN's lattice, with one mean-value k-point and smooth cutoffs centred on 510 eV (HSE06 and HISS) and 540 eV (DD-r²SCAN and r²SCAN). Each charge's start came from a search of many sites, shapes and spins in r²SCAN and HSE06. HSE06 relaxed those starts. To find two states that a downhill path joins, one charge's structure is then given the other charge and relaxed. Each method relaxed both states at those spins, and followed each along the line through the minima, with closed shells kept unpolarised. Lower electronic states were searched for at both minima's structures, and not at the other points. The points take a looser SCF tolerance than the default, which moved a test's energy by under 0.2 meV. Where the carrier leaves its orbital on the defect, the difference of the two curves is extended as a straight line. Levels have Kumagai and Oba's correction (Phys. Rev. B 89, 195205), and count from that method's own band edges. The ions beyond the cell are added, as a second vibration that a point charge displaces, to the relaxation energies, Huang–Rhys factors, light, barriers and cross-sections. Cross-sections follow Alkauskas, Yan and Van de Walle (Phys. Rev. B 90, 075202), on each method's anharmonic curves. All take HSE06's electron–phonon coupling with the bands within 26 meV of the edge, uncorrected for the cell's charge, and a point charge's Sommerfeld factor at HSE06's harmonic mean mass. That analysis is by our own code. There is no spin–orbit coupling, dispersion term, vibrational entropy or narrowing of the gap by vibrations.", "lab_check": {"result": "This kind missed most of the marks that were set before it was compared with measurements. Only its levels passed. The figures are HSE06's, mostly for Si, Ge and GaN, and no gate oxide or silicon nitride was checked.", "levels": "Passed in HSE06 and DD-r²SCAN, and missed in the other two. 55 of 57 were found, and missed by 0.13 eV on average (10% of the gap), and by up to 0.67. DD-r²SCAN's missed by 0.13, HISS's by 0.18 and r²SCAN's by 0.28. Differences within a host missed by 0.14 eV, which is 90% of their mean size, though those over 0.2 eV had the right sign in 93% of pairs. The only three in oxides (Ga₂O₃ and ZnO) were all about 0.4 eV too shallow (34 to 71% of their depth). HSE06's gaps of GaN and AlN are 8% too narrow, and the other hybrids' 5 to 16% too wide. Oxides' gaps may be further off.", "relaxation_energies": "Missed. 20 were too large by 0.17 eV on average (53% of the measured mean), as an offset and not a factor, and the other hybrids' were larger still. In GaN about 0.07 eV of that comes from how the measured ones are defined. Changes within a host were good to 28%, and those over 0.1 eV had the right sign in 96% of pairs. Ten phonon energies were 37% too low, largely as they leave out the ions beyond the cell.", "light": "Missed. All 16 energies were too low, by 0.45 eV on average (17%; DD-r²SCAN's missed by 12% and HISS's by 11%) and by up to 1.3 in ZnO, though changes over 0.2 eV within a host all had the right sign. Ten widths in GaN were within 11% on average, but their order was unreliable.", "cross_sections": "Missed badly. 30 of 44 got a value. The 16 that release under three times their relaxation energy were off by a median factor of 10, and by up to 10⁵. The other 14 were off by a median factor of about 6,000, and by up to 10¹⁰ or more, nearly all too low, as were all 7 at attractive centres.", "barriers": "Missed. The cross-sections' own had a value for only 11, which missed by 0.02 eV on average, or as much as their size. Of the 16 classical barriers on the curves, 8 were under 0.1 eV, and the rest were 0.12 to 2.3 eV. So a high barrier or a small cross-section here doesn't show that the real capture is slow."}, "known_error": "A random sample, of 69 levels of 25 defects, was repeated in HSE06 in a cell about twice as large, at one k-point. In gaps over 2 eV the levels moved by 0.3% of the gap on average, the relaxation energies by 1.5% of their mean and the barriers by 5% of theirs. In narrower gaps those were 1.3%, 7% and 27%, the last mostly in a few cases. Cross-sections typically moved under twofold, but at worst by over 10⁵ (in Ge). By the later, fuller set of those repeats, about one in nine distances between the minima, and one in seven Huang–Rhys factors, moved by 10% or more. Searching 26 crossings in all coordinates changed their barriers by about 20% of their mean, and lowered 5 by over 0.1 eV. In a small cell, VASP's HSE06 repeated 172 sums of the two relaxation energies to 0.3% of their mean in the wider gaps, and to 0.5% in the narrower. In one more it ended in another electronic state, and was 55% higher. A barrier that rests on an extended curve is rough. Searching 47 defects again, with three times the random moves, found a state that was over 0.1 eV lower at 5 of their 154 stable charges (3%), all in oxides.", "definitions": "Q is the mass-weighted distance along the straight line from the higher charge's minimum (x = 0) to the lower's (x = 1). A charge's relaxation energy is its energy at the other's structure above its own minimum. Its phonon energy is from the cell's curvature along Q about that minimum, and its Huang–Rhys factor counts the phonons in its relaxation. A barrier on the curves is the least classical energy at which the two states meet, with the carrier at its band's edge. Tunnelling or a crossing off the line can make a real activation energy far lower, and a repulsive centre's field adds to it. Marcus's is (released − λ)²/4λ, for the mean relaxation energy λ, where the two are within twofold. A capture is inverted if it releases more than the final charge's relaxation energy. Light's energies are vertical ones, between the level and that band's edge. They're given where they lie in the gap and both charges keep the carrier on the defect, and don't show that it glows. A width is at half height, for a Gaussian. It takes one vibration along the line for all those in the cell, and so is narrower than they would give wherever soft and stiff ones both take part. A cross-section is for direct capture by many phonons alone, into one final structure, and is the coefficient over √(3kT/m), with the density-of-states mass. It leaves out capture through excited or hydrogen-like states, other vibrations, Auger capture and light, so a real one can be far larger. The carrier is taken to be in its band, though many oxides trap holes by themselves. A host's atom between the sites, with an empty site beside it, has sometimes just swung aside by about 1 Å, with its bonds whole. A small v is a vacancy.", "band_gap_eV": {"HSE06": 8.11, "DD-r²SCAN": 10.15, "HISS": 9.45, "r²SCAN": 7.15}, "level_above_valence_band_eV": {"HSE06": 6.75, "DD-r²SCAN": 8.11, "HISS": 7.39, "r²SCAN": 5.74}, "distance_between_the_minima_u½Å": {"HSE06": 1.1, "DD-r²SCAN": 1.1, "HISS": 1.08, "r²SCAN": 1.08}, "longest_move_of_an_atom_Å": {"HSE06": 0.07, "DD-r²SCAN": 0.07, "HISS": 0.07, "r²SCAN": 0.07}, "part_of_each_relaxation_energy_from_ions_beyond_the_cell_eV": 0.39, "states": [{"charge": -1, "net_spin_μB": 3, "structure_in_HSE06": "One Co lies on a 6-fold site of Al, with 6 O at 1.97 to 2.14 Å.", "relaxation_energy_eV": {"HSE06": 1.14, "DD-r²SCAN": 1.19, "HISS": 1.18, "r²SCAN": 1.1}, "phonon_energy_meV": {"HSE06": 72, "DD-r²SCAN": 75, "HISS": 76, "r²SCAN": 72}, "Huang_Rhys_factor": {"HSE06": 14.0, "DD-r²SCAN": 14.0, "HISS": 14.0, "r²SCAN": 13.0}}, {"charge": -2, "net_spin_μB": 2, "structure_in_HSE06": "One Co lies on a 6-fold site of Al, with 6 O at 2.04 to 2.17 Å and 1 Al at 2.60 Å.", "relaxation_energy_eV": {"HSE06": 1.09, "DD-r²SCAN": 1.14, "HISS": 1.14, "r²SCAN": 1.05}, "phonon_energy_meV": {"HSE06": 69, "DD-r²SCAN": 71, "HISS": 72, "r²SCAN": 69}, "Huang_Rhys_factor": {"HSE06": 14.0, "DD-r²SCAN": 14.0, "HISS": 14.0, "r²SCAN": 13.0}}], "electron_capture": {"reaction": "Co_Al(-1) + e⁻ → Co_Al(-2)", "centre": "repulsive", "energy_released_eV": {"HSE06": 1.36, "DD-r²SCAN": 2.04, "HISS": 2.05, "r²SCAN": 1.41}, "barrier_on_the_curves_eV": {"HSE06": 0.02, "r²SCAN": 0.03}, "Marcus's_barrier_eV": {"HSE06": 0.01, "DD-r²SCAN": 0.17, "HISS": 0.17, "r²SCAN": 0.03}, "emitted_light_eV": {"HSE06": 0.27, "DD-r²SCAN": 0.9, "HISS": 0.91, "r²SCAN": 0.36}, "its_width_at_0_K_eV": {"HISS": 0.73}, "absorbed_light_that_frees_the_carrier_eV": {"HSE06": 2.5, "DD-r²SCAN": 3.23, "HISS": 3.24, "r²SCAN": 2.52}, "direct_multiphonon_cross_section_at_300_K_cm²": {"HSE06": 1e-17, "DD-r²SCAN": 6.4e-19, "HISS": 6.1e-19, "r²SCAN": 7.7e-18}, "its_range_among_the_hybrids_in_decades": 1.2, "in_HSE06": {"coupling_eV_per_u½Å": 0.031, "coupling_taken_at": "Co_Al(-2)", "Sommerfeld_factor_at_300_K": 0.011, "coefficient_at_300_K_cm³_per_s": 1.9e-10, "cross_section_cm²": {"150 K": 2.7e-18, "450 K": 1.8e-17}, "its_activation_energy_near_300_K_eV": 0.04}}, "hole_capture": {"reaction": "Co_Al(-2) + h⁺ → Co_Al(-1)", "centre": "attractive", "energy_released_eV": {"HSE06": 6.75, "DD-r²SCAN": 8.11, "HISS": 7.39, "r²SCAN": 5.74}, "barrier_on_the_curves_eV": {"HSE06": "over 2.5", "DD-r²SCAN": "over 2.5", "HISS": "over 2.5", "r²SCAN": "over 2.5"}, "Marcus's_barrier_eV": {"HSE06": "over 2.5", "DD-r²SCAN": "over 2.5", "HISS": "over 2.5", "r²SCAN": "over 2.5"}, "emitted_light_eV": {"HSE06": 5.62, "DD-r²SCAN": 6.92, "HISS": 6.21, "r²SCAN": 4.63}, "its_width_at_0_K_eV": {"HSE06": 0.74, "DD-r²SCAN": 0.75, "HISS": 0.76, "r²SCAN": 0.72}, "absorbed_light_that_frees_the_carrier_eV": {"HSE06": 7.84, "DD-r²SCAN": 9.25, "HISS": 8.53, "r²SCAN": 6.79}, "doubts_on_the_cross_section": "In HSE06 the capture releases over three times its relaxation energy, where one vibration gives far too little, and other routes usually take over. An attractive centre often captures much faster through its hydrogen-like states.", "direct_multiphonon_cross_section_at_300_K_cm²": {"HSE06": "under 1e-24", "DD-r²SCAN": "under 1e-24", "HISS": "under 1e-24", "r²SCAN": "under 1e-24"}, "in_HSE06": {"coupling_eV_per_u½Å": 0.049, "coupling_taken_at": "Co_Al(-1)", "Sommerfeld_factor_at_300_K": 31.0}}, "agreement_between_methods": {"the_level_lies": {"in the gap's upper half": "HSE06, DD-r²SCAN, HISS and r²SCAN"}, "the_lower_barrier_on_the_curves_is": {"the electron's": "HSE06, DD-r²SCAN, HISS and r²SCAN"}, "the_electron's_capture_is": {"inverted": "HSE06, DD-r²SCAN, HISS and r²SCAN"}, "the_hole's_capture_is": {"inverted": "HSE06, DD-r²SCAN, HISS and r²SCAN"}, "range_of_λ_among_the_hybrids_as_percent_of_its_mean": 4}, "atoms_in_HSE06": {"orbital_that_takes_the_carrier": "By Löwdin's projections at x = 0.5 and one k-point, which can make like atoms differ, it has 94% on Co1 (mostly d), and 0% on the half of the atoms that is furthest from the defect.", "bonds_and_near_distances_that_change_most_Å_from_-1_to_-2": ["O1–Co1 1.966 → 2.042", "O3–Co1 1.966 → 2.042", "O2–Co1 1.966 → 2.042", "O8–Al3 2.018 → 2.076", "Al2–O7 2.018 → 2.076", "Al1–O9 2.019 → 2.076"], "columns": "atom | place at x = 0, in Å from the defect's middle | move to x = 1, in Å | moments at x = 0 and 1, in μB | Bader charges likewise", "nearest_atoms": ["Co1 | 0.00 0.00 0.00 | 0.00 0.00 -0.04 | 2.65 1.84 | 1.38 0.76", "O1 | -0.79 1.62 0.78 | -0.02 0.05 0.02 | 0.05 0.02 | -1.65 -1.69", "O2 | 1.80 -0.13 0.78 | 0.05 -0.01 0.02 | 0.05 0.02 | -1.65 -1.69", "O3 | -1.01 -1.50 0.78 | -0.04 -0.04 0.02 | 0.05 0.02 | -1.65 -1.69", "O4 | -1.52 -0.02 -1.50 | -0.04 0.00 -0.06 | 0.04 0.03 | -1.67 -1.70", "O5 | 0.77 -1.31 -1.50 | 0.02 -0.03 -0.06 | 0.04 0.03 | -1.67 -1.70", "O6 | 0.74 1.32 -1.50 | 0.02 0.04 -0.06 | 0.04 0.03 | -1.67 -1.70", "Al1 | 2.36 -1.36 -0.59 | -0.05 0.03 0.01 | 0.00 0.00 | 2.59 2.59", "Al2 | 0.00 2.72 -0.59 | 0.00 -0.06 0.01 | 0.00 0.00 | 2.59 2.59", "Al3 | -2.35 -1.36 -0.59 | 0.05 0.03 0.01 | 0.00 0.00 | 2.59 2.59", "O7 | -0.73 4.06 0.73 | 0.00 0.03 0.01 | 0.00 0.00 | -1.72 -1.72", "O8 | -3.15 -2.66 0.73 | -0.02 -0.01 0.01 | 0.00 0.00 | -1.72 -1.72", "O9 | 3.88 -1.40 0.73 | 0.02 -0.01 0.01 | 0.00 0.00 | -1.72 -1.72"]}, "curves_in_HSE06": {"columns": "x | Q in u½Å | the cell's energy in eV above its own minimum, of Co_Al(-1) | of Co_Al(-2). Brackets mark a point that the curve leaves out, as one charge's electrons are changing their state there or before it, and a dash one that wasn't obtained.", "points": ["-1.83 | -2.01 | 2.603 | –", "-1.35 | -1.48 | 1.403 | (3.551)", "-0.89 | -0.97 | 0.603 | 2.464", "-0.43 | -0.47 | 0.142 | 1.418", "0.00 | 0.00 | 0.000 | 0.691", "0.25 | 0.27 | 0.047 | 0.388", "0.50 | 0.55 | 0.188 | 0.172", "0.75 | 0.82 | 0.420 | 0.043", "1.00 | 1.10 | 0.744 | 0.000", "1.45 | 1.59 | 1.555 | 0.139", "1.94 | 2.13 | 2.748 | 0.598", "2.44 | 2.68 | 4.305 | 1.398", "2.97 | 3.26 | 6.300 | 2.597"]}, "host_crystal": {"primitive_cell_Å": ["-4.7596 0.0000 0.0000", "2.3798 -4.1219 0.0000", "-2.3798 1.3740 4.3321"], "supercell_matrix": [[-2, -3, -1], [0, 2, -1], [3, 0, -1]], "nearest_image_Å": 12.7, "means_over_directions_in_r²SCAN": {"optical_permittivity": 3.1, "static_permittivity": 10.1, "mean_longitudinal_optical_phonon_meV": 108}, "masses_of_one_band_and_valley_in_HSE06": {"electron": {"density_of_states": 0.38, "harmonic_mean": 0.38}, "hole": {"density_of_states": 2.1, "harmonic_mean": 0.9}}}, "run_times": ["HSE06 relaxation and search for lower electronic states in our DFT code, 3 runs (190 atoms): 20 to 42 s each on one H100.", "HSE06 in our DFT code: both charges' relaxations, the points of both curves, and the searches for lower electronic states (190 atoms): 261 s on one H100.", "HSE06 relaxation of the perfect supercell, and band edges in the primitive cell, in our DFT code (190 atoms): 22 s on one H200.", "HSE06 electron–phonon couplings with the band edges in our DFT code (190 atoms): 168 s on one H100.", "DD-r²SCAN in our DFT code: both charges' relaxations, the points of both curves, and the searches for lower electronic states (190 atoms): 298 s on one H100.", "DD-r²SCAN relaxation of the perfect supercell, and band edges in the primitive cell, in our DFT code (190 atoms): 14 s on one H200.", "HISS in our DFT code: both charges' relaxations, the points of both curves, and the searches for lower electronic states (190 atoms): 258 s on one H100.", "HISS relaxation of the perfect supercell, and band edges in the primitive cell, in our DFT code (190 atoms): 28 s on one H200.", "r²SCAN in our DFT code: both charges' relaxations, the points of both curves, and the searches for lower electronic states (190 atoms): 963 s on 32 vCPUs (AMD EPYC 9755).", "r²SCAN relaxation of the perfect supercell, and band edges in the primitive cell, in our DFT code (190 atoms): 12 s on 32 vCPUs (AMD EPYC)."]}